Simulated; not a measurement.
{"material": "monolayer WS₂ on HfTe₂", "family": "contacts to monolayer semiconductors", "design": {"channel": "WS2", "contact": "HfTe2", "face": null}, "system": "monolayer WS₂ on HfTe₂", "channel": "WS₂", "contact": "HfTe₂", "contact_structure": "1T", "contact_face": "(0001)", "method": "One unstrained sheet on a slab of the contact, relaxed in r²SCAN+rVV10 by our DFT code, with 0.1 eV of Gaussian smearing, from a structure that the learned potential PET-MAD had chosen and relaxed. The free sheet's HSE06 band edges, with spin–orbit shifts from r²SCAN in VASP, are placed by the electrostatic potential at the sheet's innermost atoms. The values are the cells' weighted mean.", "check_against_measurements": {"summary": "Against published spectra of 18 monolayers on clean conductors (such as those of Bruix et al.), hole barriers were 0.20 eV off (root mean square, and 0.64 at worst), and the change from one channel to another 0.13 eV off, while three monolayer transistors' electron barriers (Xing et al. and Liu et al.) were 0.16 to 0.63 eV under the calculated ones. The change from one contact to another is much less sure: in those spectra it was 0.23 eV off, no better than predicting no change (0.20), and in devices, mostly of thicker flakes that were calculated as one sheet, it was 0.34 eV off against 0.42, a gain that rests on one laboratory's series, with only 5 of 14 large calculated changes measured at half their size or more. One more measured contact gave no result, as its relaxation didn't settle. A later comparison, with one spectrum each of MoSSe, WSSe, PtTe₂, phosphorene, arsenene and PbI₂ (such as that of Sakano et al.), was worse: their hole barriers were 0.38 eV off (0.73 for phosphorene), and a change of channel 0.41 eV, against 0.73 for predicting none. Beyond those, only the dichalcogenides of Mo and W, PtSe₂, InSe and GaSe were compared. The other properties, the metallic compounds and most of the other contacts weren't.", "properties": {"electron barrier": {"bar": "missed, with an error of 0.23 eV in a change of contact in spectra, against 0.20 for predicting no change, though it met the bar in devices and, over all the spectra, for a change of channel", "least_change_taken_as_resolved": "0.45 eV"}, "hole barrier": {"bar": "missed, with an error of 0.23 eV in a change of contact in spectra, against 0.20 for predicting no change, though it met the bar in devices and, over all the spectra, for a change of channel", "least_change_taken_as_resolved": "0.45 eV"}}, "failed": {"a barrier's change between two contacts, against spectra": "an error in a change of 0.23 eV, against a bar of 0.40 and 0.20 for predicting no change, though it beat that against devices"}}, "limits": "This is an ideal, clean and static contact to an undoped sheet, unlike a metal that is evaporated straight onto one. The free sheet's edges are moved rigidly, which leaves out the contact's screening of the gap and the mixing of their states. Barriers read from transistors can be far lower. Only pure Fe, Co and Ni have spin, and no charge density wave is looked for. The sheet can shift one thin slab's work function by up to about 0.3 eV.", "definitions": "The electron barrier is the sheet's conduction edge less the Fermi level, and the hole barrier the Fermi level less its valence edge. The spacing is between the two facing planes of atoms. The work of separation parts the two without letting either relax.", "free_sheet": {"structure": "2H", "lattice_A": [3.17, 3.17], "ionisation_energy_eV": 5.89, "electron_affinity_eV": 3.823}, "values": {"electron_barrier_eV": 1.047, "hole_barrier_eV": 1.019, "work_function_of_slab_underside_eV": 4.886, "vacuum_level_change_on_adding_sheet_eV": -0.006, "rigid_work_of_separation_J_per_m2": 0.261, "spacing_between_outer_planes_A": 3.534}, "cells": [{"contact_thickness": "2 layers", "contact_strains": [0.0032, 0.0032], "area_A2": 165.3, "weight": 1, "values": {"electron_barrier_eV": 1.047, "hole_barrier_eV": 1.019, "work_function_of_slab_underside_eV": 4.886, "vacuum_level_change_on_adding_sheet_eV": -0.006, "rigid_work_of_separation_J_per_m2": 0.261, "spacing_between_outer_planes_A": 3.534}, "largest_force_eV_per_A": 0.006, "structure_from_learned_potential": {"cell_A": [[-11.093, 8.235, 0.0], [-1.585, -13.725, 0.0], [0.0, 0.0, 31.112]], "symbols": ["W", "S", "S", "W", "S", "S", "W", "S", "S", "W", "S", "S", "W", "S", "S", "W", "S", "S", "W", "S", "S", "W", "S", "S", "W", "S", "S", "W", "S", "S", "W", "S", "S", "W", "S", "S", "W", "S", "S", "W", "S", "S", "W", "S", "S", "W", "S", "S", "W", "S", "S", "W", "S", "S", "W", "S", "S", "Te", "Te", "Te", "Te", "Te", "Te", "Te", "Te", "Te", "Te", "Te", "Te", "Hf", "Hf", "Hf", "Hf", "Hf", "Hf", "Hf", "Hf", "Hf", "Hf", "Hf", "Hf", "Te", "Te", "Te", "Te", "Te", "Te", "Te", "Te", "Te", "Te", "Te", "Te", "Te", "Te", "Te", "Te", "Te", "Te", "Te", "Te", "Te", "Te", "Te", "Te", "Hf", "Hf", "Hf", "Hf", "Hf", "Hf", "Hf", "Hf", "Hf", "Hf", "Hf", "Hf", "Te", "Te", "Te", "Te", "Te", "Te", "Te", "Te", "Te", "Te", "Te", "Te"], "positions_A": [[-16.571, -11.493, 22.508], [-16.566, -9.656, 24.056], [-16.572, -9.671, 20.93], [-18.154, -8.75, 22.494], [-18.153, -6.925, 24.063], [-18.147, -6.912, 20.939], [-19.736, -6.006, 22.504], [-19.746, -4.187, 24.087], [-19.72, -4.162, 20.967], [-11.813, -14.24, 22.487], [-11.822, -12.417, 24.06], [-11.801, -12.403, 20.936], [-13.399, -11.495, 22.493], [-13.405, -9.665, 24.054], [-13.392, -9.666, 20.928], [-14.984, -8.749, 22.487], [-14.978, -6.924, 24.056], [-14.986, -6.911, 20.93], [-16.566, -6.003, 22.508], [-16.558, -4.185, 24.09], [-16.572, -4.158, 20.971], [-18.151, -3.26, 22.546], [-18.155, -1.428, 24.112], [-18.15, -1.431, 20.996], [-19.739, -0.517, 22.543], [-19.748, 1.328, 24.085], [-19.732, 1.295, 20.965], [-10.228, -11.497, 22.519], [-10.245, -9.667, 24.085], [-10.21, -9.668, 20.965], [-11.815, -8.752, 22.503], [-11.819, -6.917, 24.06], [-11.81, -6.926, 20.936], [-13.399, -6.003, 22.493], [-13.386, -4.177, 24.063], [-13.411, -4.165, 20.939], [-14.983, -3.256, 22.524], [-14.969, -1.427, 24.091], [-15.001, -1.424, 20.972], [-16.57, -0.513, 22.548], [-16.566, 1.331, 24.089], [-16.578, 1.3, 20.969], [-18.157, 2.229, 22.52], [-18.158, 4.072, 24.061], [-18.151, 4.045, 20.937], [-10.232, -6.006, 22.502], [-10.231, -4.168, 24.052], [-10.231, -4.183, 20.926], [-11.815, -3.257, 22.488], [-11.807, -1.43, 24.054], [-11.822, -1.422, 20.928], [-13.4, -0.511, 22.507], [-13.394, 1.322, 24.064], [-13.408, 1.314, 20.939], [-8.646, -3.261, 22.486], [-8.65, -1.434, 24.052], [-8.633, -1.426, 20.926], [0.019, -0.007, 17.411], [-5.535, 4.114, 17.392], [-3.95, 0.441, 17.403], [-2.362, -3.209, 17.413], [-0.778, -6.87, 17.412], [-9.502, 4.575, 17.403], [-7.923, 0.906, 17.402], [-6.329, -2.747, 17.411], [-4.733, -6.404, 17.404], [-3.145, -10.08, 17.404], [-10.287, -2.293, 17.409], [-8.7, -5.94, 17.402], [-2.09, -0.928, 15.67], [-7.652, 3.194, 15.667], [-6.063, -0.464, 15.668], [-4.473, -4.116, 15.67], [-2.888, -7.787, 15.67], [-11.612, 3.65, 15.669], [-10.03, -0.01, 15.663], [-8.434, -3.658, 15.662], [-6.848, -7.318, 15.668], [-5.262, -10.993, 15.671], [-12.391, -3.218, 15.664], [-10.811, -6.868, 15.666], [-11.342, 5.94, 13.922], [-5.797, 1.825, 13.925], [-4.21, -1.833, 13.923], [-2.629, -5.496, 13.924], [-12.139, -0.924, 13.918], [-9.764, 2.282, 13.92], [-8.175, -1.374, 13.917], [-6.585, -5.033, 13.921], [-5.002, -8.699, 13.926], [-3.418, -12.362, 13.923], [-10.547, -4.581, 13.916], [-8.964, -8.238, 13.923], [0.0, 0.0, 10.486], [-5.547, 4.117, 10.486], [-3.962, 0.458, 10.486], [-2.377, -3.202, 10.486], [-0.792, -6.862, 10.486], [-9.509, 4.575, 10.486], [-7.924, 0.915, 10.486], [-6.339, -2.745, 10.486], [-4.754, -6.405, 10.486], [-3.17, -10.065, 10.486], [-10.301, -2.287, 10.486], [-8.716, -5.947, 10.486], [-2.113, -0.915, 8.745], [-7.66, 3.202, 8.745], [-6.075, -0.458, 8.745], [-4.49, -4.117, 8.745], [-2.905, -7.777, 8.745], [-11.622, 3.66, 8.745], [-10.037, 0.0, 8.745], [-8.452, -3.66, 8.745], [-6.867, -7.32, 8.745], [-5.283, -10.98, 8.745], [-12.414, -3.202, 8.745], [-10.829, -6.862, 8.745], [-11.358, 5.947, 7.0], [-5.811, 1.83, 7.0], [-4.226, -1.83, 7.0], [-2.641, -5.49, 7.0], [-12.15, -0.915, 7.0], [-9.773, 2.287, 7.0], [-8.188, -1.372, 7.0], [-6.603, -5.032, 7.0], [-5.018, -8.692, 7.0], [-3.434, -12.352, 7.0], [-10.565, -4.575, 7.0], [-8.98, -8.235, 7.0]]}, "structure_after_dft": {"cell_A": [[-11.093, 8.235, 0.0], [-1.585, -13.725, 0.0], [0.0, 0.0, 31.112]], "symbols": ["W", "S", "S", "W", "S", "S", "W", "S", "S", "W", "S", "S", "W", "S", "S", "W", "S", "S", "W", "S", "S", "W", "S", "S", "W", "S", "S", "W", "S", "S", "W", "S", "S", "W", "S", "S", "W", "S", "S", "W", "S", "S", "W", "S", "S", "W", "S", "S", "W", "S", "S", "W", "S", "S", "W", "S", "S", "Te", "Te", "Te", "Te", "Te", "Te", "Te", "Te", "Te", "Te", "Te", "Te", "Hf", "Hf", "Hf", "Hf", "Hf", "Hf", "Hf", "Hf", "Hf", "Hf", "Hf", "Hf", "Te", "Te", "Te", "Te", "Te", "Te", "Te", "Te", "Te", "Te", "Te", "Te", "Te", "Te", "Te", "Te", "Te", "Te", "Te", "Te", "Te", "Te", "Te", "Te", "Hf", "Hf", "Hf", "Hf", "Hf", "Hf", "Hf", "Hf", "Hf", "Hf", "Hf", "Hf", "Te", "Te", "Te", "Te", "Te", "Te", "Te", "Te", "Te", "Te", "Te", "Te"], "positions_A": [[-16.57, -11.491, 22.457], [-16.564, -9.653, 24.003], [-16.574, -9.67, 20.875], [-18.152, -8.746, 22.442], [-18.149, -6.924, 24.013], [-18.148, -6.907, 20.886], [-19.734, -6.003, 22.456], [-19.746, -4.187, 24.042], [-19.718, -4.158, 20.919], [-11.812, -14.238, 22.44], [-11.824, -12.415, 24.011], [-11.8, -12.402, 20.885], [-13.398, -11.494, 22.44], [-13.405, -9.664, 24.0], [-13.39, -9.665, 20.872], [-14.982, -8.747, 22.432], [-14.975, -6.925, 24.003], [-14.985, -6.907, 20.875], [-16.564, -6.0, 22.457], [-16.555, -4.186, 24.046], [-16.572, -4.152, 20.923], [-18.149, -3.258, 22.503], [-18.154, -1.428, 24.072], [-18.149, -1.429, 20.954], [-19.737, -0.516, 22.499], [-19.746, 1.33, 24.041], [-19.73, 1.295, 20.918], [-10.226, -11.495, 22.471], [-10.246, -9.667, 24.038], [-10.206, -9.667, 20.915], [-11.812, -8.751, 22.451], [-11.818, -6.919, 24.01], [-11.805, -6.924, 20.882], [-13.396, -6.002, 22.442], [-13.383, -4.18, 24.016], [-13.411, -4.161, 20.89], [-14.981, -3.255, 22.479], [-14.966, -1.427, 24.048], [-15.004, -1.422, 20.926], [-16.569, -0.511, 22.506], [-16.563, 1.336, 24.044], [-16.58, 1.299, 20.922], [-18.155, 2.231, 22.474], [-18.154, 4.076, 24.013], [-18.153, 4.046, 20.886], [-10.228, -6.005, 22.454], [-10.228, -4.168, 24.005], [-10.229, -4.181, 20.878], [-11.812, -3.257, 22.442], [-11.805, -1.43, 24.008], [-11.823, -1.422, 20.881], [-13.399, -0.511, 22.461], [-13.393, 1.324, 24.014], [-13.41, 1.312, 20.888], [-8.644, -3.258, 22.439], [-8.648, -1.432, 24.005], [-8.635, -1.423, 20.878], [0.007, -0.006, 17.367], [-5.543, 4.117, 17.352], [-3.957, 0.443, 17.36], [-2.371, -3.205, 17.37], [-0.787, -6.864, 17.367], [-9.514, 4.579, 17.363], [-7.931, 0.909, 17.362], [-6.333, -2.745, 17.367], [-4.738, -6.399, 17.361], [-3.154, -10.075, 17.359], [-10.295, -2.291, 17.368], [-8.709, -5.937, 17.362], [-2.104, -0.921, 15.623], [-7.662, 3.201, 15.626], [-6.074, -0.459, 15.624], [-4.483, -4.113, 15.623], [-2.898, -7.782, 15.624], [-11.621, 3.657, 15.622], [-10.038, -0.005, 15.624], [-8.445, -3.656, 15.623], [-6.858, -7.315, 15.626], [-5.275, -10.987, 15.626], [-12.403, -3.211, 15.623], [-10.822, -6.862, 15.624], [-11.351, 5.945, 13.883], [-5.808, 1.828, 13.889], [-4.222, -1.831, 13.884], [-2.636, -5.492, 13.884], [-12.145, -0.92, 13.883], [-9.77, 2.286, 13.885], [-8.184, -1.373, 13.882], [-6.596, -5.032, 13.885], [-5.012, -8.696, 13.889], [-3.428, -12.357, 13.885], [-10.557, -4.577, 13.882], [-8.974, -8.235, 13.888], [0.0, 0.0, 10.604], [-5.547, 4.117, 10.604], [-3.962, 0.458, 10.604], [-2.377, -3.202, 10.604], [-0.792, -6.862, 10.604], [-9.509, 4.575, 10.604], [-7.924, 0.915, 10.604], [-6.339, -2.745, 10.604], [-4.754, -6.405, 10.604], [-3.17, -10.065, 10.604], [-10.301, -2.287, 10.604], [-8.716, -5.947, 10.604], [-2.113, -0.915, 8.867], [-7.66, 3.202, 8.867], [-6.075, -0.458, 8.867], [-4.49, -4.117, 8.867], [-2.905, -7.777, 8.867], [-11.622, 3.66, 8.867], [-10.037, 0.0, 8.867], [-8.452, -3.66, 8.867], [-6.867, -7.32, 8.867], [-5.283, -10.98, 8.867], [-12.414, -3.202, 8.867], [-10.829, -6.862, 8.867], [-11.358, 5.947, 7.125], [-5.811, 1.83, 7.125], [-4.226, -1.83, 7.125], [-2.641, -5.49, 7.125], [-12.15, -0.915, 7.125], [-9.773, 2.287, 7.125], [-8.188, -1.372, 7.125], [-6.603, -5.032, 7.125], [-5.018, -8.692, 7.125], [-3.434, -12.352, 7.125], [-10.565, -4.575, 7.125], [-8.98, -8.235, 7.125]]}}], "run_times": ["starting structure from the learned potential PET-MAD (129 atoms): 58 s on 16 vCPUs (Intel Xeon).", "r²SCAN+rVV10 relaxation in our DFT code (129 atoms): 727 s on 60 vCPUs (AMD EPYC).", "r²SCAN+rVV10 single point in our DFT code (129 atoms): 240 s on 60 vCPUs (AMD EPYC).", "r²SCAN+rVV10 single points on the whole and its two parts in our DFT code (129 atoms): 232 s on 60 vCPUs (AMD EPYC)."]}